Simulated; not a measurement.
{"formula": "Ta5Nb4Au2", "space_group": "P-1", "property": "Mössbauer parameters", "of": {"nucleus": "197Au"}, "method": {"name": "r²SCAN", "program": "dft", "known_error": "Those of linear gold(I) were 11 to 38% too small, and those of square-planar gold(III) up to 1.9 mm/s off, most of all where the measured one is near zero."}, "notes": ["Spin–orbit coupling is left out, which can move the gradients at and beside Ta and Au. In our tests it moved some heavy elements' by next to nothing, and Bi's in Bi₂Se₃ by over half.", "The line was fitted to shifts from −1.47 to +2.45 mm/s, so one outside that range may be further off."], "values": {"sites": {"Au": {"isomer_shift_mm_per_s": null, "quadrupole_splitting_mm_per_s": 0.87, "Vzz_1e21_V_per_m2": 7.98, "asymmetry": 0.37, "Vzz_axis": "along a (towards a neighbouring Au)"}}}, "structure": {"cell": {"a": 2.817, "b": 7.18, "c": 9.807, "alpha": 91.64, "beta": 95.11, "gamma": 97.63}, "sites": [["Ta", "1a", 0, 0, 0], ["Ta", "2i", 0.2545, 0.4529, 0.3692], ["Ta", "2i", 0.4521, 0.099, 0.2692], ["Nb", "2i", 0.1007, 0.823, 0.459], ["Nb", "2i", 0.1664, 0.6426, 0.9089], ["Au", "2i", 0.3747, 0.2733, 0.814]], "relaxed_in": "r²SCAN", "starting_structure": "a calculated one from the Alexandria database"}, "ground_state": {"method": "r²SCAN", "program": "dft", "energy_above_hull_meV_per_atom": 75, "magnetic_order": "none"}, "notes_on_the_results": {"notes": ["The parameters are for atoms at rest. Velocities are for the γ ray of 77.3 keV. The splitting has the sign of eQVzz, for the ground level's tabulated quadrupole moment Q of +547 mb (Stone, IAEA, INDC(NDS)-0833, 2021).", "At Au the isomer shift comes out as +3.21 mm/s.", "By Löwdin's projections in the DFT code, Au's d orbitals hold 9.49 electrons, and dxy + dx²−y² − (dxz + dyz)/2 − dz² is −0.07, with z along the axis of Vzz. These counts move charge from anions to cations, so they compare only between sites with like neighbours, and to about 0.03 electron. A positive imbalance makes Vzz more positive, but uneven p orbitals, which aren't counted, often outweigh it.", "The isomer shift is against a source in Pt, from the density at the nucleus by a straight line that is fitted to the measured shifts of 12 sites. It misses those by nearly a fifth of their range, so the shift isn't given as a value."]}, "run_times": {"this_property": ["r²SCAN single point with electric field gradients (11 atoms, 1,064 k-points): 2.8 min on 16 vCPUs (Intel Xeon).", "r²SCAN single point with electric field gradients on a coarser k-mesh as a check (11 atoms, 540 k-points): 1.9 min on 4 vCPUs (Intel Xeon).", "r²SCAN single point (11 atoms, 540 k-points): 29 s on 16 vCPUs (AMD EPYC).", "Together these used 61 vCPU-minutes."]}}